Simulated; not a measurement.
{"fragment": "C", "formula": "C", "covered_by": "CO*, 4 in the cell, or 3.6 a nm²", "face": "CoSi₂(111)", "about": "Part of a network of reactions for the thermal atomic layer deposition of CoSi2 on itself. The slab was cut from the crystal at rev-vdW-DF2's lattice (a = 5.349 Å), and is 10.7 Å thick, with its lowest 50% of atoms held and Si outermost. In rev-vdW-DF2 it had the lowest surface energy of 18 endings of 9 low-index faces that aren't polar, each in its smallest cell, at chemical potentials midway between those of the film's equilibria with its two neighbouring solids. In rev-vdW-DF2's tests of this slab with Cl, CO and an adatom, a finer k-mesh than the energies' moved an energy of adsorption by up to 0.02 eV (1.6%), a wider cell (where the site was the same) by 0.01 eV (1.2%), and more held layers by 0.09 eV (7.5%), where the percentages are of those energies' mean size.", "method": "Plane-wave PAW DFT in our DFT code. rev-vdW-DF2 made the structures and vibrations, from starts that learned potentials proposed, and r²SCAN+rVV10, optB88-vdW and RPBE are single points on those structures. optB88-vdW is close kin to rev-vdW-DF2, so their agreement shows little. RPBE has no dispersion, so it binds large fragments too weakly, to the slab and to each other. A star marks what is adsorbed. Energies are electronic, with no zero-point energy unless they say so. PET-MAD ran with D3 dispersion. The slab is Co36Si72, with its lowest 54 atoms held, in a cell of 1.12 nm² by 27.5 Å, with a dipole correction. Its k-mesh is 2×2 shifted for structures and 3×3 shifted for energies, which are extrapolated from a Gaussian smearing of 0.2 eV. Each energy had a search for lower electronic states. rev-vdW-DF2's also tested for a magnet, and the other methods have spin only where it found one. In a bond or a structure the slab's atoms are marked (s) and the layer's (l), and z is from the slab's highest atom under the layer alone. Atoms count as bonded within 1.22 times the sum of their covalent radii plus 0.1 Å, and hollows of different stacking aren't told apart. Wavenumbers are with the slab held still, so by the reduced mass the stretch of a bond to one of its atoms is too low, by up to about half where that atom is much the lighter. The layer is held still too, so the stretch of a heavy atom's bond to one of its light atoms can be several times too low. The layer's copies are spectators, and whatever the equation names is added to them. Every structure has that same count, which stay whole on the slab but are arranged anew, and its energy is taken against the layer alone, as its own search arranged it, which needn't be the lowest way. What is added can squeeze the spectators into the rest of a small cell, which can cost more than on a wide face at this coverage. Only a metal atom that is added, bare or in a complex, may bond to spectators, and not if one of its ligands is their like. Any other bond to one counts as another species, and so as another step. Whether such a layer would form, or last at a process's temperature, isn't tested here.", "the_layer_alone_in_rev-vdW-DF2": {"copies_by_their_bonds": {"C to 1 Co": 4}}, "known_errors": ["Against 9 binding energies of H, O and small molecules on Ru, Rh and Ir, derived from measurements, the mean absolute error was 0.33 eV (29% of the mean size) in rev-vdW-DF2, 0.49 (43%) in r²SCAN+rVV10, 0.33 (29%) in optB88-vdW and 0.29 (25%) in RPBE. In rev-vdW-DF2, all of them were too strong. RPBE's error is mostly that of NH₃ and two alkanes, which it binds too weakly or not at all. In rev-vdW-DF2, 7 differences between them of over 0.2 eV (0.61 on average) were 25% off, and 100% had the right sign. So rev-vdW-DF2 missed our pass mark (0.2 eV and 25%, with differences under 50% off and 85% right in sign). Trends between faces are barely tested. No measured case had a halogen, a precursor or a large ligand, or was on Mo or a compound.", "That check is of clean faces. Among spectators only two values were checked, water's binding among O on Ru and CO's barrier to burning among O on Rh (with 0.44 of a layer, against the measured 0.5), and the mean absolute error was 0.18 eV (20% of the mean size) in rev-vdW-DF2, 0.33 (37%) in r²SCAN+rVV10, 0.18 (21%) in optB88-vdW and 0.27 (30%) in RPBE. These are too few for a pass.", "A lower arrangement may exist. A fragment that is no step's reactant has seldom had such a start.", "Of 161 random states and tops on covered faces, a search twice as long from another seed found one lower by over 0.1 eV for 29 (18%), by 1.12 eV at most, and only a higher one for 25. It found one for 1 of the 2 that had none.", "In 14 random cases with no spin in the narrower cells, VASP's r²SCAN+rVV10 gave the saddles' heights over their two ends within 0.008 eV of this program's on average (1.0% of their mean size), and 0.04 eV at worst."], "search": "The learned potential PET-MAD relaxed 65 starts, and then 32 changes to the lowest. Some were set aside, as a spectator broke up (2 starts); it bonded to a spectator (1 start). Another learned potential relaxed the lowest again. DFT relaxed 4 of the proposed structures.", "reaction": "CH4(g) → C* + 2 H2(g)", "its_energy_eV": {"covered": {"rev-vdW-DF2": 3.59, "r²SCAN+rVV10": 3.87, "optB88-vdW": 3.54, "RPBE": 3.86, "range": "0.33 eV, 9% of their mean size (0.33 eV without RPBE)", "signs": "agree"}, "clean": {"rev-vdW-DF2": 2.83, "r²SCAN+rVV10": 3.01, "optB88-vdW": 2.82, "RPBE": 3.2}}, "rise_from_the_clean_face_eV": {"rev-vdW-DF2": 0.76, "r²SCAN+rVV10": 0.86, "optB88-vdW": 0.72, "RPBE": 0.66, "range": "0.20 eV, 27% of their mean size (0.14 eV without RPBE)", "signs": "agree"}, "in_rev-vdW-DF2": {"bonded": "C to 1 Co and 2 Si", "bonded_on_the_clean_face": "C to 2 Co and 2 Si", "bonds_to_the_slab_Å": {"C1–Co(s)": [1.85], "C1–Si(s)": [1.85, 1.86]}, "bader_charge_e": -1.66, "work_function_eV": {"the_layer_alone": 5.38, "with_it": 5.43}, "wavenumbers_cm-1": "313 559 719", "to_the_nearest_spectators_Å": ["C1–C(l) 3.29", "C1–C(l) 3.88", "C1–C(l) 3.94"], "structure_Å": "C1 0.00 0.00 0.84; Co(s) 0.02 0.91 -0.77; Si(s) -1.70 -0.30 0.18; Si(s) 1.70 -0.43 0.22; C(l) -1.89 -2.64 1.40; C(l) 3.72 0.80 1.56; C(l) -3.81 0.72 1.58"}, "notes_on_the_results": {"doubts": ["C* on the clean face moves an atom of the slab by 1.04 Å, so it doesn't simply lie on the face as that was cut."]}, "run_times": ["a search for a fragment's layers with the learned potential PET-MAD (144 atoms): 5,457 s on 16 vCPUs (AMD EPYC).", "anneals by molecular dynamics, and relaxations with a learned potential, and not DFT (116 atoms): 148 s on one shared H100.", "relaxations with a learned potential, and not DFT, 2 runs (116 to 117 atoms): 1 s each on one shared H100.", "rev-vdW-DF2 relaxation of a slab in our DFT code, 8 runs (116 to 117 atoms): 86 to 267 s each on 16 vCPUs (AMD EPYC, Intel Xeon).", "rev-vdW-DF2 single point on a slab in our DFT code, with a search for lower electronic states, 4 runs (116 to 117 atoms): 50 to 1,283 s each on 16 vCPUs (AMD EPYC, Intel Xeon).", "a search for a fragment's poses with the learned potential PET-MAD (109 atoms): 117 s on 16 vCPUs (AMD EPYC).", "a search for a fragment's poses among spectators with the learned potential PET-MAD (117 atoms): 703 s on 16 vCPUs (Intel Xeon).", "r²SCAN+rVV10 single point on a slab in our DFT code, with a search for lower electronic states, 2 runs (116 to 117 atoms): 226 to 235 s each on 16 vCPUs (AMD EPYC).", "optB88-vdW single point on a slab in our DFT code, with a search for lower electronic states, 2 runs (116 to 117 atoms): 56 to 78 s each on 16 vCPUs (AMD EPYC).", "RPBE single point on a slab in our DFT code, with a search for lower electronic states, 2 runs (116 to 117 atoms): 47 to 49 s each on 16 vCPUs (AMD EPYC).", "rev-vdW-DF2 force constants of an adsorbate by finite differences in our DFT code (117 atoms): 184 s on 16 vCPUs (AMD EPYC)."]}